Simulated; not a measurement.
{"formula": "FrKSb3", "space_group": "Fmmm", "property": "optical response and colour of a metal", "method": {"name": "r²SCAN+rVV10", "program": "dft", "known_error": "In our tests on 21 metals, its reflectance near 633 nm missed the measured one by 4 percentage points in the median, but by 19 to 28 in copper, TiN and AuAl₂, and in an earlier test by 38 in VN."}, "notes": ["The spectrum is that of independent particles, without local fields or spin–orbit coupling. The free electrons' damping isn't calculated, but taken as 0.1 eV. The transitions between bands are smeared by 0.1 eV, and their lifetimes, which would smooth peaks and dips, are left out.", "A reflectance is a flat surface's at normal incidence, and the colour is that of its mirror reflection in daylight. They and ε are means over polarisations. The film is free-standing and has that mean ε, and the sunlight is AM1.5G. The sphere is far smaller than the wavelength, and a value for a range is a mean over photon energy.", "The remaining notes are on the crystal's structure and ground state.", "Nearly all the compounds of Fr from which the hull is built are copies of like elements' compounds, so a missing competing phase is likelier than usual."], "caution": "Some of these results are doubtful; see the notes after them.", "structure": {"cell": {"a": 9.024, "b": 10.897, "c": 17.782}, "sites": [["Fr", "8f", 0.25, 0.25, 0.25], ["K", "8h", 0, 0.2342, 0], ["Sb", "8i", 0, 0, 0.1503], ["Sb", "16n", 0.2259, 0, 0.4219]], "relaxed_in": "r²SCAN+rVV10", "starting_structure": "a guess, made by putting other elements into another crystal's structure, with its cell estimated from like compounds, by learned potentials and a fit to DFT's volumes"}, "values": {"unscreened_plasma_energy_of_free_electrons_eV": null, "polarisation_of_plasmon_and_onset": "none, as they are those of the mean ε", "lowest_plasmon_eV": null, "interband_onset_eV": null, "reflectance_percent": {"450 nm": 29, "550 nm": 28, "633 nm": 24, "650 nm": 23}, "permittivity_at_633_nm": {"ε1": 7.2, "ε2": 3.5}, "interband_ε2": {"0.5 eV": 6.1, "0.75 eV": 4.3, "1 eV": 8.2, "1.25 eV": 9.3, "1.5 eV": 2.9, "2 eV": 3.6, "3 eV": 5.8, "5 eV": 7.0}, "colour_CIELAB": {"L*": 60, "a*": -4, "b*": -1, "C*": 4}, "sunlight_absorbed_by_an_opaque_piece_percent": 72, "daylight_through_a_10_nm_film_percent": 58, "width_of_hyperbolic_range_eV": 0.0, "absorption_of_a_small_sphere_in_water_um2_per_um3": {"400 to 700 nm": 8.0, "700 to 1350 nm": 5.5}, "mean_interband_ε2_from_800_to_2500_nm": 6.5}, "ground_state": {"method": "r²SCAN+rVV10", "program": "dft", "energy_above_hull_meV_per_atom": 36, "magnetic_order": "none"}, "notes_on_the_results": {"notes": ["In this method it is a semimetal, whose few free carriers depend on how the Fermi level is smeared. Their plasma energy comes out about 0.4 eV (0.6 along a, 0.3 along b and 0.2 along c), which is too rough to count as a value, and the plasmon gets none either.", "Up to 8 eV, the mean ε₂ of the transitions between bands has local peaks of 6.3 at 0.5 eV, 11 at 1.2 eV, 9.4 at 4.4 eV and 3.9 at 7.2 eV. It is already over 1 at 0.3 eV, the lowest energy that is looked at, so no onset is given.", "At 633 nm, by axis, ε is 9.6 + 9.5i along a, 5.2 + 0.29i along b and 6.9 + 0.72i along c. Depending on the polarisation, it reflects 36% along a, 15% along b and 20% along c, a contrast of 21 points.", "Between 0.5 and 5 eV, a small sphere of it in water absorbs with its most prominent peak at 1.50 eV, where its cross-section for each volume is 15 μm² per μm³ and ε is −1.9 + 3.5i for the polarisation that absorbs most. By 5 eV that cross-section has risen further, to 63. The sphere's plasmon needs ε₁ near −3.5 and a small ε₂.", "From 4.31 eV to 7.24 eV, ε₁ is negative for one polarisation and positive for another, and that is the widest of several such stretches. But to count as hyperbolic it has to be larger in size than ε₂ in both, and no such range is 0.05 eV wide. Within that stretch it comes nearest at 7.04 eV, where ε is −1.6 + 1.4i along a, 3.6 + 4.8i along b and −1.9 + 2.2i along c.", "The remaining notes are on the crystal's structure and ground state.", "The ground state's bands, in r²SCAN+rVV10, touch or overlap only slightly, and that functional can close a real gap."]}, "run_times": {"this_property": ["r²SCAN+rVV10 single point with independent-particle optics (10 atoms, 144 k-points, 113 empty bands, k·p interpolation between the k-points): 68 min on 4 vCPUs (Intel Xeon)."]}}